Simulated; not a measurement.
{"formula": "FeTe", "space_group": "Cmme", "property": "one free layer's structure and bands, and the energy to peel it off the crystal", "method": {"name": "r²SCAN+rVV10, with HSE06 for the gap that is marked so", "program": "dft", "known_error": "Layers with moments or a Hubbard U are all but untested against measurement, and in our tests of r²SCAN+rVV10 on others its exfoliation energies lay within the wide scatter of measurements for three crystals and 35% under the one measurement for a fourth, the gaps of 11 monolayers were on average a fifth narrower than tunnelling spectra give on a substrate (which itself narrows them), and the ionisation energies of three dichalcogenides were within 0.15 eV of the usual values on a substrate, so that with the narrow gaps their affinities came out 0.4 to 0.6 eV too large, while wide-gap BN's ionisation energy was 1.5 eV too small. Those tests were all without HSE06."}, "notes": ["The gap is called direct or indirect in the zone of the layer's magnetic cell.", "X lies along the layer's a, and Y along its b.", "The layer's other figures leave out spin–orbit coupling.", "The free layer keeps the order of spins that it has within the crystal, and no other was tried.", "The shortest contact between the crystal's layers is Te–Te.", "The layer was relaxed with about 14 Å of vacuum between its images, keeping its symmetry, and wasn't tested for distortions or unstable vibrations. Its cell is converged to about 0.3% by its stress, with any steps made between relaxations in fixed cells.", "The space group and the ground state are the bulk crystal's, as are the sizes of the errors in the later notes, though their warnings about the method hold for the layer too.", "The remaining notes are on the crystal's structure and ground state.", "In square sheets of Fe in tetrahedra, r²SCAN gives moments that are too large, and often a gap. Real crystals with such sheets are mostly metals, with smaller moments or, as in FeSe and LiFeAs, no magnetic order.", "r²SCAN+rVV10 can choose the wrong magnetic order, or give one to a crystal that really has none."], "caution": "Some of these results are doubtful; see the notes after them.", "structure": {"free_layer": {"layer_group_in_its_standard_setting": "cmme", "cell": {"a": 5.499, "b": 5.883, "gamma": 90.0}, "columns": ["element", "x", "y", "height_Å", "moment_within_its_sphere_μB"], "atoms": [["Fe", 0.25, 0.0, 0.0, 3.08], ["Fe", 0.25, 0.5, 0.0, -3.08], ["Fe", 0.75, 0.0, 0.0, 3.08], ["Fe", 0.75, 0.5, 0.0, -3.08], ["Te", 0.0, 0.75, -1.666, 0.0], ["Te", 0.5, 0.25, -1.666, 0.0], ["Te", 0.0, 0.25, 1.666, 0.0], ["Te", 0.5, 0.75, 1.666, 0.0]], "relaxed_in": "r²SCAN+rVV10"}, "bulk_crystal": {"cell": {"a": 5.499, "b": 5.883, "c": 6.217}, "sites": [["Fe", "4a", 0.25, 0, 0], ["Te", "4g", 0, 0.25, 0.2675]], "relaxed_in": "r²SCAN+rVV10", "starting_structure": "a calculated one from the Materials Project"}}, "values": {"exfoliation_energy_meV_per_Å2": 20.8, "exfoliation_energy_meV_per_atom": 84, "layer_band_gap_eV": 0.61, "layer_gap_is_direct": true, "layer_valence_top_at": "Y", "layer_conduction_bottom_at": "Y", "layer_band_gap_hse06_eV": 1.24, "layer_band_gap_with_spin_orbit_eV": 0.61, "layer_ionisation_energy_eV": 4.6, "layer_electron_affinity_eV": 3.99, "layer_magnetic_order": "antiferromagnetic", "layer_thickness_between_outermost_nuclei_Å": 3.33, "layer_strain_when_freed_percent": 0.0, "layer_spacing_in_the_crystal_Å": 6.22, "shortest_contact_between_layers_Å": 3.99}, "ground_state": {"method": "r²SCAN+rVV10", "program": "dft", "energy_above_hull_meV_per_atom": 0, "magnetic_order": "antiferromagnetic"}, "notes_on_the_results": {"notes": ["Where the edges lie is less sure than the gap, since other valleys may come close.", "In HSE06, by the DFT code, at the same positions and without spin–orbit coupling, the layer's gap is 1.24 eV. The crystal's gap in HSE06 is 1.11 eV.", "In the DFT code's r²SCAN+rVV10, the layer's gap is 0.61 eV with spin–orbit coupling and 0.61 eV without. The run with the coupling was started with the spins along the layer's normal.", "The cell given is the layer's magnetic one, with 2 times the area of its chemical cell.", "The remaining notes are on the crystal's structure and ground state.", "The crystal's relaxation began in space group P4/nmm with 4 atoms in the primitive cell, and didn't keep that symmetry.", "Only estimates put some other structures of this formula higher, so one may still be lower. They rest partly on a stored DFT result in the DFT code's r²SCAN, shifted by a fit to the scale of the DFT code's r²SCAN+rVV10, and partly on a structure that a learned potential relaxed, and DFT didn't."]}, "run_times": {"this_property": ["r²SCAN+rVV10 single point, 3 runs (8 atoms, 6×6×6 k-mesh, spin-polarised): 12 to 32 s each on 16 vCPUs, summing to 66 s.", "r²SCAN+rVV10 single point, 3 runs (8 atoms, spin-polarised, cell with vacuum): from 93 s (24 k-points) to 1.8 min (36 k-points) on 4 vCPUs (Intel Xeon), summing to 5.0 min.", "r²SCAN+rVV10 relaxation in a fixed cell, 3 runs (8 atoms, 36 k-points, spin-polarised, cell with vacuum): from 31 s (3 steps) to 69 s (4 steps) on 16 vCPUs, summing to 2.5 min.", "r²SCAN+rVV10 single point with band energies, 4 runs (8 atoms, 36 k-points, spin-polarised, cell with vacuum): from 19 s (bands at 17 k-points) to 59 s (bands at 66 k-points) on 16 vCPUs, summing to 2.5 min.", "HSE06 single point with band energies, 2 runs (8 atoms, spin-polarised): 86 s (32 k-points, bands at 3 k-points) and 3.7 min (12 k-points, bands at 4 k-points, cell with vacuum) on 16 vCPUs.", "r²SCAN+rVV10+SOC single point with band energies (8 atoms, 24 k-points, bands at 13 k-points, cell with vacuum): 1.8 min on 16 vCPUs (AMD EPYC).", "Together these used 3.8 vCPU-hours."]}}